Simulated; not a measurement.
{"formula": "Y2TiPt4Si3", "space_group": "P-4m2", "property": "Bader charges", "method": {"name": "r²SCAN, with Bader's analysis of the density", "program": "our DFT code", "known_error": "In our tests on over 100 crystals, our DFT code's and VASP's mean charges of an element differed by 0.01 e in the median, and by about 0.3 e at most, in perchlorates, where our DFT code's match a calculation with all the electrons."}, "notes": ["Sites are numbered by element in the order of the structure's list, and are given only where an element's atoms differ by 0.05 e or more.", "A Bader charge is not an oxidation state: in a salt it's usually smaller, and in an alloy it also counts how the atoms share the space.", "Our own script averages the atoms' charges, and gives any maximum of the density on a bond between two like atoms of a non-metal or metalloid to those atoms.", "Electrons between the atoms, as in an electride, count as an atom's unless the density has a maximum there.", "The values leave out spin–orbit coupling."], "caution": "The crystal's structure or ground state is in some doubt; see the notes after the results.", "structure": {"cell": {"a": 4.097, "c": 10.48}, "sites": [["Y", "2g", 0, 0.5, 0.2602], ["Ti", "1a", 0, 0, 0], ["Pt", "1c", 0.5, 0.5, 0.5], ["Pt", "1d", 0, 0, 0.5], ["Pt", "2g", 0, 0.5, 0.8596], ["Si", "1b", 0.5, 0.5, 0], ["Si", "2g", 0, 0.5, 0.6348]], "relaxed_in": "r²SCAN", "starting_structure": "a calculated one from the Alexandria database"}, "values": {"mean_charges_e": {"Y": 1.81, "Ti": 1.46, "Pt": -1.74, "Si": 0.63}, "charges_of_unlike_sites_e": {"Pt1": -1.27, "Pt2": -1.23, "Pt3": -2.24, "Si1": 0.32, "Si2": 0.78}, "mean_basin_volumes_Å3": {"Y": 14.8, "Ti": 10.1, "Pt": 24.2, "Si": 13.1}}, "ground_state": {"method": "r²SCAN", "program": "our DFT code", "energy_above_hull_meV_per_atom": 59, "magnetic_order": "antiferromagnetic", "kind_of_order_is_decided_in_this_method": false}, "notes_on_the_results": {"notes": ["The remaining notes are on the crystal's structure and ground state.", "The magnetic order is undecided, since the lowest states are too close to rank with confidence. DFT often gives a metal weak moments that the real one lacks, so this one's may not be real.", "Spin–orbit coupling takes the ground state's largest spin moment from 0.29 to 0.16 μB."]}, "run_times": {"this_property": ["Our DFT code, r²SCAN single point with Bader charges (20 atoms, 288 k-points, spin-polarised): 67 s on 16 vCPUs (AMD EPYC)."]}}